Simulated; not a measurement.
{"film": "amorphous InGaZnO₄ (cooled at 3 K/ps)", "defect": "one added H", "series": "Added H atoms in amorphous InGaZnO₄ (cooled at 3 K/ps), from site to site", "method": "Plane-wave PAW DFT in our DFT code, at the one k-point (¼, ¼, ¼) and at the film's own fixed lattice. r²SCAN found the structures, with the middle of a smooth cutoff at 330 eV in the searches and then at 540 eV. HSE06, DD-PBE0 and HISS are single points at those structures, at 510 eV. DD-PBE0 has 1/ε∞ = 0.275 of exact exchange, by the film's calculated ε∞, and HISS is a double range-separated hybrid. An even number of electrons was relaxed without spin, and then tested for a lower magnetic state in r²SCAN, but in the hybrids only at saddles with a narrow gap. \"HSE06, relaxed\" is no single point, but has each structure converged again in HSE06. At each charge DFT relaxed starting structures about the site, and for a full shell that stayed there a learned potential proposed more. The lowest form at the site was taken, which needn't be the lowest in the cell. Where hops were searched, it then settled, step by step, into any lower minimum that it reaches with its electrons kept, either over less than 0.2 eV or, if that minimum is no hop away, by a way no higher than its lowest hop. Values are for the settled form unless they say otherwise. H was searched throughout one sphere, of radius 3.5 Å about an O, so its forms lie at different places. At +1 it's a hydroxyl. At −1 it was searched as H⁻ on metal, and separately as a hydroxyl beside two electrons that metals trap within 4.2 Å of the H, and a level takes the lower of those in each method unless it says otherwise. That second search mostly began by drawing two metals together as the O between them made way. It had no learned potential, hops or settling, so how fast its form arises is unknown, and charge 0 wasn't started from it. A hop moves an O or H by over 1.5 Å to another site, or changes what an H is bonded to. It keeps any trapped electrons at every minimum and saddle on its way, and in r²SCAN has a barrier back of at least 0.15 eV. Its barrier is r²SCAN's highest saddle over the start, with no zero-point energy or correction for images. Where it has several, those within 0.1 eV of that one were tested too, and some lower ones, as where its prefactor is large. Its rate adds the waiting time over any of them that lengthens the wait by a quarter or more in some method. An untested one may still be the slowest. A rate is along that one way, and counts no time in any minimum but the start. A hop's end may fall further. A single hop may be undone, so these aren't the activation energies of diffusion. Climbing-image nudged elastic bands (NEBs) ran towards the likeliest neighbouring minima. A saddle was sought at each hump, and any that converged was relaxed down both sides, until saddles, or NEBs with no hump, joined the two ends, or a few rounds had run. The lowest hops found are given, with each sort of end in turn. Rates are from harmonic transition-state theory with quantum modes and no thermal expansion, times Skodje and Truhlar's tunnelling factor for a parabolic barrier. A prefactor is one saddle's rate divided by exp(−barrier/kT), so it includes the zero-point energy, which the barrier leaves out. Every method's rate has r²SCAN's prefactor, in which any other mode within 15 cm⁻¹ of zero counts as 15. The modes are the whole cell's, at the lower cutoff. Structures and charges are r²SCAN's. In, Ga and Zn count as bonded to O within 2.65, 2.35 and 2.5 Å, and to H within 2.45, 2.2 and 2.25. A bond to O is broken or made if it passes that by 0.15 Å on both sides. Coordinates are in Å from the O, the vacant site, the H or the middle of two H.", "film's_making": "The film is modelled by 8 cubic, periodic and stoichiometric cells of 168 atoms, with no surface and no hydrogen of their own. A learned potential cooled each from a melt, at 3 K/ps from 1,900 to 700 K, at no pressure. r²SCAN relaxed the cells to zero pressure, though a cube keeps a shear stress of about 1 GPa, and aged them: it put a vacancy (neutral, and +2) or a proton at each O, or a hydride beside each metal atom, relaxed, undid that and relaxed again, and kept any form that was over 0.04 eV lower with no O–O or metal–metal bond. A wider search can still find lower ones. A sputtered or ALD film isn't made so, and its structure may differ.", "known_errors": "At 34 sites r²SCAN's search was repeated with twice the effort and another seed. Of their 50 lowest barriers, 37 stayed within 0.05 eV. The rest moved by a median of 24%, and three several-fold, mostly as the defect began in another form. At the full cutoff and with opposite finite differences, 12 hops' r²SCAN prefactors moved by 0.08 of a decade (root mean square; 20%), but the harmonic approximation itself wasn't tested. Converged again in cells eight times as large, in r²SCAN at the lower cutoff, 61 barriers moved by 0.10 eV (root mean square; 12% of their mean), and most where the defect rearranges the film widely. Nine more had saddles whose filled level lay over r²SCAN's conduction edge or within 0.3 eV of it, and at least four of those ionised. Even with their electrons kept at the defect, the nine fell by 25% on average (17% in HSE06 at those structures), and two by over 75%. At the same structures, 31 r²SCAN barriers differed in VASP by 0.05 eV (root mean square; 6%). Against the RPA at the same structures, 36 barriers of defects with H were on average 12% lower in r²SCAN, and 7 to 8% in HSE06 and DD-PBE0, while HISS's scattered by 12%. For 24 of bare vacancies, the root mean square difference was 5% in HSE06 and DD-PBE0, 10% in r²SCAN and 14% in HISS. ", "lab_check": "We found no measurement of single hops in a film, or of H⁻'s, so only H⁺'s long-range diffusion was tested. For H⁺ in crystalline In₂O₃, HSE06's diffusivity at 450 °C was 6 times the measured one, within our bar of 30 times, but its activation energy was 44% (0.21 eV) too high, which misses our bar of 25%. In amorphous InGaZnO₄, HSE06's diffusivity (a geometric mean of eight cells) was off from four measured ones by a factor of 12 (from the logarithms' root mean square), within the bar of 30, being about 12 times too low at 100 °C and 19 times too high at 400. Its activation energy was 54% (0.44 eV) over the slope through those four, which misses the bar of 25%, and the other methods' were 46 to 68% over. The search was widened after the first comparison, in which HSE06 had a factor of 14 and 61%. The four are from one study, by way of a later paper's figure, of films rich in H whose ratio we took to be 1:1:1, and don't lie on one line: deuterium's slope up to 200 °C is 0.89 eV, and H's from 300 °C is 1.29. In crystalline ZnO, where we set no bar as measured slopes disagree, HSE06's diffusivity at 300 °C was about 85 times two measured ones, which traps may lower. Models of films' anneals and transistors' drift that were built on like calculations have missed their tests against measurements.", "cell": {"atoms": "In24 Ga24 Zn24 O96", "side_Å": 12.85, "film's_density_g/cm³": 5.88}, "site": "cell 3, site 111, an O that was chosen at random, apart from its cell's others", "charges": [{"charge": "+1", "start": {"hydrogen_is": "a hydroxyl", "hydrogen": [{"nearest_O_Å": 0.991, "next_O_Å": 1.74, "between_those_O_Å": 2.7, "nearest_O's_metals": "Zn at 2.02 Å (4 O), Ga at 2.16 Å (5 O), In at 2.32 Å (6 O)", "Bader_charge_e": 0.61}]}, "search": "48 relaxations at neighbouring places, 85 NEBs and 105 saddles", "hops": [{"hop": "the proton moves to another O", "saddles_on_the_way": 2, "at_the_highest": "a rearrangement on the way", "H_moves_Å": [1.31], "film's_change": {"furthest_move": "Zn by 1.09 Å", "move_over_0.5_Å": "1 Zn", "bonds_broken": "1 Zn–O", "bonds_made": "1 In–O and 1 Zn–O"}, "saddle": {"its_unstable_mode_moves_most": "Zn", "hydrogen": [{"nearest_O_Å": 0.986, "next_O_Å": 1.85, "between_those_O_Å": 2.67, "nearest_O's_metals": "Zn at 2.00 Å (3 O), In at 2.26 Å (6 O), In at 2.43 Å (6 O)", "Bader_charge_e": 0.61}], "atoms_within_3.5_Å_of_the_moving_H_xyz": "H 0.00 0.00 0.00; O -0.46 -0.86 0.14; O 1.24 1.06 0.87; Zn 0.48 -1.16 1.87; O -0.34 1.45 -1.70; Zn 2.53 0.32 -0.43; In 0.33 -2.08 -1.59; In -2.66 0.16 0.31; In -0.13 2.74 0.05; O -1.96 2.04 0.66; O 1.99 -0.92 -2.12; Ga -1.44 0.44 -2.75; O -0.80 -1.26 -3.09; O -2.95 0.02 -1.78", "imaginary_wavenumber_cm⁻¹": 102}, "end": {"hydrogen_is": "a hydroxyl", "hydrogen": [{"nearest_O_Å": 0.982, "next_O_Å": 1.96, "between_those_O_Å": 2.83, "nearest_O's_metals": "Zn at 2.13 Å (4 O), In at 2.23 Å (6 O), In at 2.38 Å (6 O)", "Bader_charge_e": 0.59}]}, "end_over_the_start_eV": {"r²SCAN": 0.34, "HSE06": 0.36, "DD-PBE0": 0.37, "HISS": 0.43, "HSE06, relaxed": 0.36}, "barrier_eV": {"r²SCAN": 0.49, "HSE06": 0.52, "DD-PBE0": 0.54, "HISS": 0.63, "HSE06, relaxed": 0.52}, "barrier's_range_across_methods": {"eV": 0.13, "percent_of_their_mean": 25}, "zero-point_change_eV": -0.03, "rates": {"100 °C": {"prefactor_THz": 28.0, "log10_of_the_rate_per_second": {"r²SCAN": 6.8, "HSE06": 6.4, "DD-PBE0": 6.1, "HISS": 5.0, "HSE06, relaxed": 6.4}, "range_in_decades": 1.8, "H's_rate_over_D's": 1.0}, "250 °C": {"prefactor_THz": 27.0, "log10_of_the_rate_per_second": {"r²SCAN": 8.7, "HSE06": 8.4, "DD-PBE0": 8.2, "HISS": 7.4, "HSE06, relaxed": 8.4}, "range_in_decades": 1.3, "H's_rate_over_D's": 1.0}, "400 °C": {"prefactor_THz": 26.0, "log10_of_the_rate_per_second": {"r²SCAN": 9.7, "HSE06": 9.5, "DD-PBE0": 9.4, "HISS": 8.7, "HSE06, relaxed": 9.5}, "range_in_decades": 1.0, "H's_rate_over_D's": 1.0}}}, {"hop": "the proton moves to another O", "saddles_on_the_way": 1, "H_moves_Å": [2.91], "film's_change": {"furthest_move": "O by 0.33 Å"}, "saddle": {"its_unstable_mode_moves_most": "H", "hydrogen": [{"nearest_O_Å": 1.232, "next_O_Å": 1.25, "between_those_O_Å": 2.42, "nearest_O's_metals": "Zn at 1.95 Å (4 O), Ga at 1.97 Å (5 O), In at 2.46 Å (6 O)", "Bader_charge_e": 0.6}], "atoms_within_3.5_Å_of_the_moving_H_xyz": "H 0.00 0.00 0.00; O 1.21 0.11 -0.21; O -1.18 0.39 0.06; In -0.26 1.85 -1.11; O -0.48 -2.27 -0.89; Ga 1.87 1.40 1.13; In -2.30 -1.16 -0.71; Zn 0.24 -2.70 0.79; O 0.65 2.75 0.54; O 0.94 0.73 2.65; Zn 2.36 -0.81 -1.50; O -0.56 0.55 -2.81; Ga -0.49 -0.36 3.05; O -0.53 -2.17 2.50", "imaginary_wavenumber_cm⁻¹": 1116}, "end": {"hydrogen_is": "a hydroxyl", "hydrogen": [{"nearest_O_Å": 0.989, "next_O_Å": 1.78, "between_those_O_Å": 2.76, "nearest_O's_metals": "In at 2.12 Å (5 O), In at 2.14 Å (6 O)", "Bader_charge_e": 0.61}]}, "end_over_the_start_eV": {"r²SCAN": 0.27, "HSE06": 0.26, "DD-PBE0": 0.27, "HISS": 0.28, "HSE06, relaxed": 0.26}, "barrier_eV": {"r²SCAN": 1.07, "HSE06": 1.07, "DD-PBE0": 1.1, "HISS": 1.2, "HSE06, relaxed": 1.08}, "barrier's_range_across_methods": {"eV": 0.13, "percent_of_their_mean": 12}, "zero-point_change_eV": -0.12, "rates": {"100 °C": {"prefactor_THz": 780.0, "log10_of_the_rate_per_second": {"r²SCAN": 0.5, "HSE06": 0.4, "DD-PBE0": 0.1, "HISS": -1.3, "HSE06, relaxed": 0.4}, "range_in_decades": 1.8, "H's_rate_over_D's": 5.4}, "250 °C": {"prefactor_THz": 190.0, "log10_of_the_rate_per_second": {"r²SCAN": 4.0, "HSE06": 3.9, "DD-PBE0": 3.7, "HISS": 2.7, "HSE06, relaxed": 3.9}, "range_in_decades": 1.3, "H's_rate_over_D's": 3.0}, "400 °C": {"prefactor_THz": 100.0, "log10_of_the_rate_per_second": {"r²SCAN": 6.0, "HSE06": 6.0, "DD-PBE0": 5.8, "HISS": 5.0, "HSE06, relaxed": 6.0}, "range_in_decades": 1.0, "H's_rate_over_D's": 2.4}}}, {"hop": "the proton moves to another O", "saddles_on_the_way": 2, "H_moves_Å": [3.72], "film's_change": {"furthest_move": "O by 1.02 Å", "move_over_0.5_Å": "3 O", "bonds_broken": "1 Ga–O and 1 Zn–O", "bonds_made": "2 Zn–O"}, "saddle": {"its_unstable_mode_moves_most": "H", "hydrogen": [{"nearest_O_Å": 1.161, "next_O_Å": 1.27, "between_those_O_Å": 2.37, "nearest_O's_metals": "Zn at 1.92 Å (4 O), Ga at 2.08 Å (5 O), In at 2.21 Å (6 O)", "Bader_charge_e": 0.59}], "atoms_within_3.5_Å_of_the_moving_H_xyz": "H 0.00 0.00 0.00; O 0.76 0.85 0.22; O -1.17 -0.50 -0.04; Ga -0.85 0.81 1.54; Zn 0.31 1.44 -1.55; Zn -0.32 -1.60 -1.46; O 0.33 -0.16 -2.75; O -2.05 2.03 0.82; In -2.78 0.90 -0.82; O 0.98 -2.92 -0.78; O 0.31 1.86 2.63; O -1.39 2.04 -2.19; In 1.79 2.53 1.21; O -1.74 0.01 2.95; O 2.97 -0.71 -1.65", "imaginary_wavenumber_cm⁻¹": 921}, "end": {"hydrogen_is": "a hydroxyl", "hydrogen": [{"nearest_O_Å": 0.964, "next_O_Å": 2.39, "between_those_O_Å": 2.68, "nearest_O's_metals": "Zn at 1.96 Å (6 O), In at 2.23 Å (6 O), Ga at 2.24 Å (5 O)", "Bader_charge_e": 0.58}]}, "end_over_the_start_eV": {"r²SCAN": 0.29, "HSE06": 0.31, "DD-PBE0": 0.3, "HISS": 0.29}, "barrier_eV": {"r²SCAN": 1.17, "HSE06": 1.16, "DD-PBE0": 1.16, "HISS": 1.19, "HSE06, relaxed": 1.16}, "barrier's_range_across_methods": {"eV": 0.03, "percent_of_their_mean": 3}, "zero-point_change_eV": -0.11, "rates": {"100 °C": {"prefactor_THz": 570.0, "log10_of_the_rate_per_second": {"r²SCAN": -1.1, "HSE06": -0.9, "DD-PBE0": -1.0, "HISS": -1.3, "HSE06, relaxed": -0.8}, "range_in_decades": 0.4, "H's_rate_over_D's": 4.4}, "250 °C": {"prefactor_THz": 180.0, "log10_of_the_rate_per_second": {"r²SCAN": 3.0, "HSE06": 3.1, "DD-PBE0": 3.0, "HISS": 2.8, "HSE06, relaxed": 3.1}, "range_in_decades": 0.3, "H's_rate_over_D's": 2.8}, "400 °C": {"prefactor_THz": 100.0, "log10_of_the_rate_per_second": {"r²SCAN": 5.2, "HSE06": 5.3, "DD-PBE0": 5.3, "HISS": 5.1, "HSE06, relaxed": 5.4}, "range_in_decades": 0.2, "H's_rate_over_D's": 2.2}}, "notes": ["At the end, relaxing in HSE06 led to another structure, with a move of 0.7 Å, so that has no value."]}]}, {"charge": "−1", "start": {"hydrogen_is": "H on metal", "hydrogen": [{"nearest_O_Å": 2.169, "its_metals": "In at 1.80 Å (5 O), Zn at 1.94 Å (4 O), Zn at 2.12 Å (4 O)", "Bader_charge_e": -0.44}]}, "search": "43 relaxations at neighbouring places, 18 NEBs and 28 saddles", "ionising": "It can give electrons to the conduction band, as it becomes a hydroxyl. In r²SCAN the lowest such way found has its top 0.64 eV over the start. That is only an upper bound, and has no rate, since the band lies well over its true edge at this k-point.", "hops": [{"hop": "H moves among the metals", "saddles_on_the_way": 1, "H_moves_Å": [2.26], "film's_change": {"furthest_move": "O by 1.38 Å", "move_over_0.5_Å": "7 O, 2 Zn and 1 In", "bonds_broken": "1 In–O and 2 Zn–O", "bonds_made": "1 In–O, 1 Ga–O and 2 Zn–O"}, "saddle": {"its_unstable_mode_moves_most": "O", "hydrogen": [{"nearest_O_Å": 2.357, "its_metals": "Zn at 1.72 Å (4 O), In at 2.04 Å (5 O), In at 2.26 Å (5 O)", "Bader_charge_e": -0.45}], "moving_O's_metals": "In at 2.04 Å (5 O), In at 2.05 Å (6 O), In at 2.09 Å (6 O), Zn at 2.49 Å (4 O)", "atoms_within_3.5_Å_of_the_moving_O_xyz": "O 0.00 0.00 0.00; In -1.65 -0.67 1.01; In 1.19 -1.66 -0.06; In 0.97 1.44 -1.17; H -1.09 1.45 1.59; Zn 0.56 1.28 2.06; O 2.59 0.24 -0.44; O -2.73 -0.10 -0.69; O -0.12 -2.09 1.88; O 1.15 2.59 0.71; O -0.42 -2.94 -0.50; O 1.77 -0.12 2.54; O 1.07 0.57 -3.07; O -0.73 2.69 -1.84; O 2.05 -2.05 -1.94", "imaginary_wavenumber_cm⁻¹": 91}, "end": {"hydrogen_is": "H on metal", "hydrogen": [{"nearest_O_Å": 2.363, "its_metals": "Zn at 1.70 Å (4 O), In at 1.79 Å (5 O)", "Bader_charge_e": -0.45}]}, "end_over_the_start_eV": {"r²SCAN": 0.05, "HSE06": 0.04, "DD-PBE0": 0.03, "HISS": -0.06, "HSE06, relaxed": 0.03}, "barrier_eV": {"r²SCAN": 0.43, "HSE06": 0.39, "DD-PBE0": 0.38, "HISS": 0.26, "HSE06, relaxed": 0.39}, "barrier's_range_across_methods": {"eV": 0.16, "percent_of_their_mean": 45}, "zero-point_change_eV": 0.02, "rates": {"100 °C": {"prefactor_THz": 1.4, "log10_of_the_rate_per_second": {"r²SCAN": 6.4, "HSE06": 6.9, "DD-PBE0": 7.1, "HISS": 8.6, "HSE06, relaxed": 6.9}, "range_in_decades": 2.2, "H's_rate_over_D's": 1.1}, "250 °C": {"prefactor_THz": 1.6, "log10_of_the_rate_per_second": {"r²SCAN": 8.1, "HSE06": 8.4, "DD-PBE0": 8.6, "HISS": 9.7, "HSE06, relaxed": 8.4}, "range_in_decades": 1.6, "H's_rate_over_D's": 1.1}, "400 °C": {"prefactor_THz": 1.7, "log10_of_the_rate_per_second": {"r²SCAN": 9.0, "HSE06": 9.3, "DD-PBE0": 9.4, "HISS": 10.3, "HSE06, relaxed": 9.3}, "range_in_decades": 1.2, "H's_rate_over_D's": 1.1}}}]}], "note_on_the_runs": "A run of rough relaxations has up to four, with the time of all and the steps of the longest.", "run_times": ["rough r²SCAN relaxations of a search, in our DFT code, 26 runs (169 atoms): 113 to 627 s each on 8 vCPUs (AMD EPYC).", "rough r²SCAN bands, with their saddles and descents, in our DFT code, 103 runs (169 atoms): 121 to 2,356 s each on 8 vCPUs (AMD EPYC, Intel Xeon).", "r²SCAN saddle search and single point, in our DFT code, 5 runs (169 atoms): 265 to 550 s each on 8 vCPUs (AMD EPYC).", "single points in HSE06, DD-PBE0, HISS, with the search for lower states, in our DFT code, 8 runs (169 atoms): 37 to 48 s each on one H200.", "HSE06 saddle search and single point, in our DFT code, 4 runs (169 atoms): 28 to 41 s each on one H200.", "r²SCAN relaxation and single point, in our DFT code, 4 runs (169 atoms): 216 to 272 s each on 8 vCPUs (AMD EPYC).", "HSE06 relaxation and single point, in our DFT code, 4 runs (169 atoms): 22 to 23 s each on one H200.", "the whole cell's rough r²SCAN force constants, by finite differences, in our DFT code, 6 runs (169 atoms): 175 to 432 s each on one H200."]}